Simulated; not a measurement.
{"material": "Al(001) on TiSi₂(001) (C49 structure)", "family": "metal films on silicides and a germanide", "design": {"metal": "Al(001)", "substrate": "C49-TiSi2(001)"}, "interface": "Al(001) on TiSi₂(001) (C49 structure)", "metal_structure": "fcc", "model": "A clean film on a clean face, at 0 K. It is strained to a common cell with at least six of its atoms to a layer, and never to a smaller one or a multiple of that, even where the two lattices match, so it usually meets the face at many different sites. The work of adhesion is the work to part them, or twice the metal's surface energy if that is less. The contact angle follows from it by the Young–Dupré equation.", "method": "r²SCAN+rVV10 with PAW at 450 eV, in the DFT code. The learned potential PET-MAD searched for the face's reconstruction and the film's placing, and DFT relaxed the lowest that it found, with the ceramic's lower half held and the film's outer layers rigid. There is no dipole correction. Each material's crystal and surface energy, and an insulator's band edges, were calculated once beforehand, and aren't among this design's timed runs.", "check_against_measurements": {"summary": "No measurement of wetting was found for these crystals, so the values are unchecked. On insulating oxides and halides, the same method's changes were 0.73 J/m² off, against 0.84 for predicting none.", "properties": {}}, "work_of_adhesion_J_per_m2": 2.33, "work_to_part_J_per_m2": 2.33, "work_to_part_before_sides_relax_J_per_m2": 2.46, "work_to_part_by_PET_MAD_J_per_m2": 2.25, "contact_angle_degrees": 18, "metal_surface_energy_J_per_m2": 1.2, "ceramic_surface_energy_mean_of_both_faces_J_per_m2": 1.88, "first_layer_above_highest_ceramic_atom_angstrom": 1.88, "first_layer_to_nearest_ceramic_atom": {"Al–Ti": {"least_angstrom": 2.69, "mean_angstrom": 2.99}, "Al–Si": {"least_angstrom": 2.52, "mean_angstrom": 2.6}}, "in_the_top_angstrom_of_a_cell_of_the_bare_face": "2 Si and 1 Ti", "area_angstrom2": 94.9, "film_principal_strains": [0.0125, -0.0189], "angle_as_laid_between_film_shortest_in_plane_bond_and_face_shortest_repeat_degrees": 37.4, "k_mesh": [3, 3, 1], "crystals": ["TiSi₂ is indexed in Cmcm, with a = 3.521 Å, b = 13.469 Å, c = 3.562 Å, as DFT relaxed it. It started from the Materials Project's entry mp-1077503, which PET-MAD relaxed first."], "structure_relaxed_by_PET_MAD": {"cell_angstrom": [[-7.852, -3.407, 0.0], [4.289, -10.221, 0.0], [0.0, 0.0, 28.135]], "elements": ["Ti", "Ti", "Ti", "Ti", "Si", "Si", "Si", "Si", "Si", "Si", "Si", "Si", "Ti", "Ti", "Ti", "Ti", "Si", "Si", "Si", "Si", "Si", "Si", "Si", "Si", "Ti", "Ti", "Ti", "Ti", "Si", "Si", "Si", "Si", "Si", "Si", "Si", "Si", "Ti", "Ti", "Ti", "Ti", "Si", "Si", "Si", "Si", "Si", "Si", "Si", "Si", "Ti", "Ti", "Ti", "Ti", "Si", "Si", "Si", "Si", "Si", "Si", "Si", "Si", "Ti", "Ti", "Ti", "Ti", "Si", "Si", "Si", "Si", "Si", "Si", "Si", "Si", "Al", "Al", "Al", "Al", "Al", "Al", "Al", "Al", "Al", "Al", "Al", "Al", "Al", "Al", "Al", "Al", "Al", "Al", "Al", "Al", "Al", "Al", "Al", "Al", "Al", "Al", "Al", "Al", "Al", "Al", "Al", "Al", "Al", "Al", "Al", "Al", "Al", "Al", "Al", "Al", "Al", "Al", "Al", "Al", "Al", "Al", "Al", "Al"], "positions_angstrom": [[-3.992, -9.877, 5.693], [-3.101, -6.47, 5.693], [-2.21, -3.063, 5.693], [2.969, -9.877, 5.693], [-0.735, -5.268, 5.5], [0.155, -1.861, 5.5], [-2.517, -12.082, 5.5], [-1.626, -8.675, 5.5], [-5.485, -7.667, 5.622], [-4.594, -4.26, 5.622], [0.585, -11.074, 5.622], [1.476, -7.667, 5.622], [0.416, -3.749, 7.372], [-6.545, -3.749, 7.372], [-1.366, -10.563, 7.372], [-0.475, -7.156, 7.372], [-2.975, -8.322, 7.392], [-2.084, -4.915, 7.392], [-1.193, -1.508, 7.392], [-3.866, -11.729, 7.392], [1.913, -5.961, 7.321], [-5.048, -5.961, 7.321], [-4.157, -2.554, 7.321], [1.022, -9.368, 7.321], [-4.014, -9.87, 9.174], [-3.123, -6.463, 9.174], [-2.233, -3.056, 9.174], [2.947, -9.87, 9.174], [-0.573, -5.31, 9.174], [0.318, -1.903, 9.174], [-2.354, -12.124, 9.174], [-1.464, -8.717, 9.174], [-5.489, -7.664, 9.174], [-4.599, -4.257, 9.174], [0.581, -11.071, 9.174], [1.472, -7.664, 9.174], [0.447, -3.758, 10.918], [-6.518, -3.749, 10.931], [-1.325, -10.572, 10.938], [-0.427, -7.174, 10.925], [-2.988, -8.318, 10.942], [-2.14, -4.907, 10.924], [-1.242, -1.5, 10.938], [-3.877, -11.713, 10.959], [1.941, -5.966, 10.934], [-5.047, -5.951, 10.926], [-4.149, -2.553, 10.951], [1.049, -9.381, 10.949], [-3.974, -9.834, 12.717], [-3.144, -6.472, 12.668], [-2.262, -3.076, 12.69], [2.968, -9.87, 12.705], [-0.597, -5.321, 12.667], [0.279, -1.897, 12.704], [-2.358, -12.108, 12.757], [-1.444, -8.708, 12.72], [-5.498, -7.647, 12.712], [-4.639, -4.267, 12.762], [0.58, -11.075, 12.774], [1.515, -7.662, 12.72], [0.34, -3.772, 14.35], [-6.616, -3.785, 14.473], [-1.312, -10.526, 14.494], [-0.352, -7.118, 14.391], [-2.758, -8.199, 14.654], [-2.106, -5.053, 14.511], [-1.214, -1.58, 14.588], [-3.777, -11.67, 14.661], [1.979, -5.917, 14.441], [-5.114, -5.999, 14.497], [-4.198, -2.602, 14.566], [1.113, -9.354, 14.538], [-2.396, -18.496, 16.675], [-3.254, -15.864, 16.601], [-4.584, -13.396, 16.411], [-1.559, -21.184, 16.459], [0.203, -17.363, 16.604], [-0.646, -14.677, 16.565], [-1.947, -12.263, 16.6], [1.062, -20.059, 16.52], [-4.971, -19.674, 16.71], [-5.868, -16.95, 16.361], [-7.182, -14.524, 16.505], [-4.186, -22.299, 16.582], [-3.141, -20.365, 18.643], [-4.255, -17.784, 18.622], [-5.25, -15.219, 18.524], [-6.434, -12.719, 18.539], [-0.564, -19.254, 18.566], [-1.569, -16.636, 18.642], [-2.661, -14.096, 18.62], [-3.812, -11.608, 18.58], [2.026, -18.114, 18.637], [1.027, -15.496, 18.565], [-0.006, -12.927, 18.586], [-1.2, -10.435, 18.615], [-2.398, -18.502, 20.641], [-3.47, -15.946, 20.641], [-4.542, -13.391, 20.641], [-1.326, -21.057, 20.641], [0.219, -17.366, 20.641], [-0.853, -14.811, 20.641], [-1.925, -12.256, 20.641], [1.291, -19.921, 20.641], [-5.015, -19.637, 20.641], [-6.087, -17.082, 20.641], [-7.16, -14.527, 20.641], [-3.943, -22.192, 20.641], [-3.17, -20.347, 22.635], [-4.243, -17.792, 22.635], [-5.315, -15.237, 22.635], [-6.387, -12.682, 22.635], [-0.553, -19.211, 22.635], [-1.626, -16.656, 22.635], [-2.698, -14.101, 22.635], [-3.77, -11.546, 22.635], [2.064, -18.076, 22.635], [0.992, -15.521, 22.635], [-0.08, -12.965, 22.635], [-1.153, -10.41, 22.635]]}, "structure_relaxed_by_DFT": {"cell_angstrom": [[-7.852, -3.407, 0.0], [4.289, -10.221, 0.0], [0.0, 0.0, 28.135]], "elements": ["Ti", "Ti", "Ti", "Ti", "Si", "Si", "Si", "Si", "Si", "Si", "Si", "Si", "Ti", "Ti", "Ti", "Ti", "Si", "Si", "Si", "Si", "Si", "Si", "Si", "Si", "Ti", "Ti", "Ti", "Ti", "Si", "Si", "Si", "Si", "Si", "Si", "Si", "Si", "Ti", "Ti", "Ti", "Ti", "Si", "Si", "Si", "Si", "Si", "Si", "Si", "Si", "Ti", "Ti", "Ti", "Ti", "Si", "Si", "Si", "Si", "Si", "Si", "Si", "Si", "Ti", "Ti", "Ti", "Ti", "Si", "Si", "Si", "Si", "Si", "Si", "Si", "Si", "Al", "Al", "Al", "Al", "Al", "Al", "Al", "Al", "Al", "Al", "Al", "Al", "Al", "Al", "Al", "Al", "Al", "Al", "Al", "Al", "Al", "Al", "Al", "Al", "Al", "Al", "Al", "Al", "Al", "Al", "Al", "Al", "Al", "Al", "Al", "Al", "Al", "Al", "Al", "Al", "Al", "Al", "Al", "Al", "Al", "Al", "Al", "Al"], "positions_angstrom": [[-3.992, -9.877, 5.693], [-3.101, -6.47, 5.693], [-2.21, -3.063, 5.693], [2.969, -9.877, 5.693], [-0.735, -5.268, 5.5], [0.155, -1.861, 5.5], [-2.517, -12.082, 5.5], [-1.626, -8.675, 5.5], [-5.485, -7.667, 5.622], [-4.594, -4.26, 5.622], [0.585, -11.074, 5.622], [1.476, -7.667, 5.622], [0.416, -3.749, 7.372], [-6.545, -3.749, 7.372], [-1.366, -10.563, 7.372], [-0.475, -7.156, 7.372], [-2.975, -8.322, 7.392], [-2.084, -4.915, 7.392], [-1.193, -1.508, 7.392], [-3.866, -11.729, 7.392], [1.913, -5.961, 7.321], [-5.048, -5.961, 7.321], [-4.157, -2.554, 7.321], [1.022, -9.368, 7.321], [-4.014, -9.87, 9.174], [-3.123, -6.463, 9.174], [-2.233, -3.056, 9.174], [2.947, -9.87, 9.174], [-0.573, -5.31, 9.174], [0.318, -1.903, 9.174], [-2.354, -12.124, 9.174], [-1.464, -8.717, 9.174], [-5.489, -7.664, 9.174], [-4.599, -4.257, 9.174], [0.581, -11.071, 9.174], [1.472, -7.664, 9.174], [0.44, -3.751, 10.947], [-6.527, -3.747, 10.959], [-1.336, -10.571, 10.964], [-0.438, -7.17, 10.948], [-2.977, -8.325, 10.949], [-2.116, -4.909, 10.935], [-1.225, -1.499, 10.953], [-3.869, -11.721, 10.968], [1.941, -5.968, 10.946], [-5.036, -5.953, 10.941], [-4.141, -2.556, 10.97], [1.052, -9.384, 10.967], [-3.96, -9.851, 12.735], [-3.119, -6.472, 12.692], [-2.243, -3.076, 12.732], [2.982, -9.872, 12.749], [-0.595, -5.317, 12.695], [0.28, -1.898, 12.728], [-2.376, -12.108, 12.782], [-1.46, -8.709, 12.742], [-5.477, -7.653, 12.735], [-4.619, -4.268, 12.782], [0.593, -11.077, 12.805], [1.516, -7.666, 12.752], [0.37, -3.778, 14.376], [-6.607, -3.791, 14.492], [-1.307, -10.525, 14.512], [-0.372, -7.129, 14.415], [-2.829, -8.252, 14.659], [-2.084, -5.047, 14.534], [-1.189, -1.574, 14.62], [-3.768, -11.648, 14.71], [1.988, -5.931, 14.457], [-5.064, -6.014, 14.523], [-4.2, -2.6, 14.596], [1.11, -9.345, 14.572], [-2.402, -18.525, 16.705], [-3.26, -15.892, 16.628], [-4.525, -13.41, 16.449], [-1.488, -21.172, 16.487], [0.209, -17.403, 16.652], [-0.688, -14.73, 16.625], [-1.908, -12.281, 16.627], [1.214, -20.052, 16.642], [-4.973, -19.694, 16.732], [-5.878, -16.97, 16.371], [-7.166, -14.527, 16.543], [-4.114, -22.292, 16.622], [-3.141, -20.372, 18.64], [-4.254, -17.803, 18.612], [-5.252, -15.236, 18.525], [-6.415, -12.707, 18.535], [-0.563, -19.252, 18.583], [-1.588, -16.648, 18.646], [-2.677, -14.109, 18.622], [-3.786, -11.607, 18.578], [2.052, -18.127, 18.64], [1.029, -15.509, 18.591], [-0.032, -12.948, 18.582], [-1.157, -10.439, 18.643], [-2.394, -18.512, 20.595], [-3.466, -15.957, 20.595], [-4.538, -13.402, 20.595], [-1.322, -21.067, 20.595], [0.223, -17.376, 20.595], [-0.849, -14.821, 20.595], [-1.921, -12.266, 20.595], [1.296, -19.931, 20.595], [-5.011, -19.648, 20.595], [-6.083, -17.092, 20.595], [-7.155, -14.537, 20.595], [-3.939, -22.203, 20.595], [-3.166, -20.357, 22.59], [-4.239, -17.802, 22.59], [-5.311, -15.247, 22.59], [-6.383, -12.692, 22.59], [-0.549, -19.222, 22.59], [-1.621, -16.666, 22.59], [-2.694, -14.111, 22.59], [-3.766, -11.556, 22.59], [2.068, -18.086, 22.59], [0.996, -15.531, 22.59], [-0.076, -12.976, 22.59], [-1.149, -10.42, 22.59]]}, "run_times": ["search of a film's placings with PET-MAD (120 atoms): 74 s on 16 vCPUs (AMD EPYC).", "r²SCAN+rVV10 relaxation of a slab, 5 runs (48 to 120 atoms): 44 to 333 s each on 16 vCPUs (AMD EPYC, Intel Xeon)."]}